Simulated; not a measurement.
{"material": "amorphous Sc₂O₃", "defect": "Si in place of Sc", "method": "These results are calculated by density functional theory, in the hybrid HSE06 unless a key names another functional. The film is modelled by 6 periodic cells, with no surface, which were chosen from 11 for a low energy and a wide gap. First the learned potential PET-MAD-S 1.6 quenched them from the melt at about 300 K/ps, with springs to keep hot anions from pairing. r²SCAN then aged each by keeping whichever of over 100 local disturbances lowered it, and r²SCAN+rVV10 relaxed it to zero stress. Plain r²SCAN then relaxed its atoms once more. Each site is a random Sc atom of a cell. The film only relaxes about the defect, and isn't melted or annealed with it, so an impurity that was there during growth may be bonded otherwise. Our plane-wave PAW DFT code relaxed each charge at fixed volume and spin, first in r²SCAN (500 eV) from distorted starts and from the neighbouring charges' structures, and then in HSE06 (450 eV) from the best of those, at Γ. Spin–orbit coupling and zero-point motion are left out. Charged cells have Kumagai and Oba's correction, and vertical levels that of Gake et al., both in our own code, with the film's dielectric constants from perturbation theory in r²SCAN, at Γ in one to three of its cells.", "known_error": "In our tests, mostly on vacancies, H and main-group guests in oxides and nitrides, a site's thermodynamic level in HSE06 moved by 0.05 eV in VASP at the same structures (root mean square), by 0.2 in a cell four times as large, and by 0.2 with 60% more starts, which moved a mean of six sites by 0.1. Most hardly moved, and a few by 1 eV or more. Those starts moved HSE06's vertical levels by 0.4 eV, and formation energies in both HSE06 and r²SCAN by 0.2, apart from two sites in Si₃N₄. Where we compared them, HSE06's gaps of such cells lay from about 1.5 eV under measured ones (SiO₂ and AlN) to about 1 over (Nb₂O₅), so whether a level near an edge is in a real film's gap isn't settled.", "check_against_measurements": "In HSE06, eleven vertical levels in amorphous oxides were 0.9 eV from measured absorption, photoemission and detrapping energies (root mean square), which misses our bar of 0.6, though an absorption also has the attraction that these leave out. The error in a change was 1.2 eV, against 2.1 for predicting none. HSE06's thermodynamic levels in two silicate glasses failed against redox potentials in melts: under 80% of pairs were in order, and changes were worse than predicting none. A melt compensates each charge and these cells don't, and the errors follow the defect's charge, by about 1 eV for each unit.", "definitions": "A level is the Fermi level at which two relaxed charges are equal in energy, whatever barrier lies between them. A vertical level keeps the atoms of its first charge, and has no attraction between electron and hole. Each method's edges are its own highest filled and lowest empty levels of the same cell with nothing added. They can be tail states, and they and the film's own traps can lie on the miscoordinated atoms that a fast quench leaves. U is the level at which a charge gains an electron less that at which it loses one. It is given only at sites where every carrier is on or beside the defect, and the spin on the Si changes in both steps with no bond between anions made or broken, so its mean needn't be the difference of the mean levels. A carrier counts as spread if under about half of it lies in a sphere of 15 atoms' volume. So small a cell can't hold a shallow, hydrogen-like state. A state with no unpaired electron is spin-restricted. Each method has its own state of each charge, which is the lowest that it found, except that one with a spread carrier has to be 0.7 eV lower to count, and one with a carrier trapped elsewhere 0.5 eV. Charges that weren't tried can be lower, as the film itself can trap further carriers. A bond is any contact within 0.45 Å of the covalent radii's sum that no third atom bridges at over 80°. Formation energies have the Fermi level at the method's own valence edge, and exchange atoms with Si and hcp Sc. They leave out what the glass itself gained, where undoing the defect shows a gain. If the Si held all the change, its formal valence would be the charge plus 3. An atom's spin or share is that in its Voronoi cell.", "charges_tried": ["+1", "0", "−1"], "site": "1 of 6", "place_angstrom": [7.63, 3.8, 5.05], "bonds_of_the_Sc_that_was_there_in_r2scan": "O at 1.96, O at 2.02, O at 2.07, O at 2.10, O at 2.20, O at 2.41 Å", "the_host_cells_atoms_by_number_of_bonds_in_r2scan": {"O": {"3": 4, "4": 51, "5": 8}, "Sc": {"5": 5, "6": 28, "7": 9}}, "structure_before_relaxing_made_from_the_r2scan_host": {"lattice_angstrom": [[10.587, -0.174, -0.213], [-0.176, 10.63, -0.289], [-0.214, -0.291, 10.99]], "positions_angstrom": {"O1": [7.48, 3.01, 3.2], "O2": [3.32, 0.96, 7.5], "O3": [-0.55, 3.0, 2.89], "O4": [5.88, 6.0, 7.72], "O5": [9.11, 4.94, 4.16], "O6": [10.63, 7.21, -0.68], "O7": [1.96, 3.74, 3.18], "O8": [6.01, 0.62, 4.4], "O9": [0.87, 6.06, 4.44], "O10": [5.99, 0.37, 7.21], "O11": [0.23, 1.88, 7.98], "O12": [7.01, 1.21, 1.12], "O13": [8.42, 7.66, 8.18], "O14": [2.43, 4.16, 0.59], "O15": [3.97, 6.04, 3.98], "O16": [9.09, 2.67, 5.72], "O17": [1.48, 0.94, 2.59], "O18": [4.4, 0.67, 1.98], "O19": [3.49, 9.2, 10.51], "O20": [4.55, 3.31, 3.71], "O21": [0.5, -0.66, 5.64], "O22": [2.6, 6.56, 9.96], "O23": [5.33, 4.01, 9.64], "O24": [2.89, 8.97, 2.22], "O25": [9.31, 7.38, 5.75], "O26": [5.19, 6.77, 10.14], "O27": [-0.22, 4.79, 1.1], "O28": [3.44, 3.02, 5.84], "O29": [7.9, 5.2, 9.62], "O30": [2.44, 8.06, 5.37], "O31": [6.29, 8.31, 6.71], "O32": [7.9, 6.44, 2.11], "O33": [9.21, 9.9, 1.28], "O34": [9.3, -0.58, 9.27], "O35": [10.46, 4.31, 9.16], "O36": [2.51, 6.45, 1.64], "O37": [7.63, 8.29, 3.86], "O38": [5.74, 8.94, 1.67], "O39": [5.2, 6.13, 1.6], "O40": [1.0, 9.9, 7.99], "O41": [2.87, 3.74, 8.76], "O42": [10.04, 1.95, 0.08], "O43": [3.47, 8.77, 7.67], "O44": [2.17, 1.66, -0.06], "O45": [3.41, 0.31, 4.92], "O46": [8.41, 10.31, 6.4], "O47": [7.67, 4.02, 0.64], "O48": [0.85, 4.42, 6.59], "O49": [7.68, 2.36, 9.05], "O50": [4.76, 1.13, 10.14], "O51": [6.19, 9.74, 9.3], "O52": [3.43, 5.86, 6.79], "O53": [4.94, 3.3, 1.1], "O54": [5.1, 8.5, 4.46], "O55": [0.17, 8.19, 3.0], "O56": [0.59, 7.31, 7.88], "O57": [0.76, 9.56, 10.6], "O58": [7.57, 7.7, 10.86], "O59": [9.23, 0.4, 3.84], "O60": [1.06, 2.11, 5.28], "O61": [6.05, 3.31, 6.33], "O62": [6.46, 5.66, 4.92], "O63": [8.41, 4.9, 7.05], "Sc64": [0.43, 0.69, 9.72], "Sc65": [6.79, 9.69, 5.19], "Sc66": [2.12, 2.69, 7.25], "Sc67": [1.84, 8.38, 9.21], "Sc68": [9.62, 8.96, -0.51], "Sc69": [0.35, 4.0, 4.53], "Sc70": [4.34, 7.64, 6.19], "Sc71": [6.87, 6.0, 0.25], "Sc72": [2.42, 10.6, 0.84], "Sc73": [9.07, 3.46, 10.37], "Sc74": [2.07, 7.37, 3.38], "Sc75": [7.68, 0.33, 8.44], "Sc76": [1.48, 6.38, 6.34], "Sc77": [4.59, -0.18, 8.61], "Sc78": [3.7, 4.7, 2.22], "Sc79": [9.48, 6.92, 3.88], "Sc80": [7.75, 8.57, 1.82], "Sc81": [3.38, 2.72, 10.42], "Sc82": [9.91, 3.48, 7.35], "Sc83": [4.92, 1.54, 5.99], "Sc84": [3.99, 7.6, 0.64], "Sc85": [2.63, 2.05, 4.07], "Sc86": [4.37, 9.93, 3.23], "Sc87": [5.88, 6.88, 3.39], "Sc88": [9.96, 0.89, 5.66], "Sc89": [6.76, 4.19, 8.17], "Sc90": [5.75, 2.14, 2.66], "Sc91": [8.86, 1.32, 2.06], "Sc92": [9.84, 8.84, 7.05], "Sc93": [1.0, 2.92, 1.47], "Sc94": [9.56, 6.1, 8.72], "Sc95": [1.3, 5.83, 0.1], "Sc96": [4.56, 4.62, 5.35], "Sc97": [8.75, 4.43, 2.25], "Sc98": [5.46, 10.43, 0.2], "Sc99": [2.15, 9.95, 6.21], "Sc100": [6.19, 2.47, 10.73], "Sc101": [4.03, 5.48, 8.83], "Sc102": [7.51, 6.69, 6.39], "Sc103": [6.52, 7.75, 8.96], "Sc104": [0.09, 10.14, 3.21], "Si105": [7.63, 3.8, 5.05]}}, "gap_in_hse06_ev": 5.59, "gap_in_r2scan_ev": 4.3, "levels": [{"charges": "+1/0", "above_valence_edge_in_hse06_ev": 4.85, "below_conduction_edge_in_hse06_ev": 0.74, "above_valence_edge_in_r2scan_ev": 3.92, "notes_on_hse06": ["Here a carrier lies mainly on the film's atoms beyond the defect's first neighbours at charge 0, in a trap that the film has anyway or that the defect made."]}, {"charges": "0/−1", "above_valence_edge_in_hse06_ev": 4.81, "below_conduction_edge_in_hse06_ev": 0.78, "above_valence_edge_in_r2scan_ev": 4.15, "notes_on_hse06": ["Here a carrier lies mainly on the film's atoms beyond the defect's first neighbours at charge 0, in a trap that the film has anyway or that the defect made."]}, {"charges": "+1/−1", "above_valence_edge_in_hse06_ev": 4.83, "below_conduction_edge_in_hse06_ev": 0.76, "above_valence_edge_in_r2scan_ev": 4.04}], "vertical_levels": [{"from_charge": "−1", "to_charge": "0", "above_valence_edge_in_hse06_ev": 2.27, "below_conduction_edge_in_hse06_ev": 3.32}], "gained_by_the_glass_itself_in_hse06_ev": 0.02, "states_in_hse06": [{"charge": "+1", "unpaired_electrons": 0, "lowest_of_the_charges_tried_at_fermi_levels": "below 4.83 eV", "formation_energy_in_r2scan_ev": 0.06, "correction_included_in_hse06_ev": -0.02, "bonds_of_the_added_Si": "O at 1.64, O at 1.64, O at 1.65, O at 1.68 Å", "other_minima": [{"uncorrected_energy_over_this_in_hse06_ev": 0.23, "unpaired_electrons": 0}], "unpaired_electrons_tried_in_either_method": [0], "starts": {"HSE06": 2, "r²SCAN": 8}, "largest_force_ev_per_angstrom": 0.039, "relaxed_positions_of_atoms_that_moved_over_0.15_angstrom": {"O1": [7.38, 3.04, 3.43], "O5": [8.67, 4.9, 4.42], "O6": [10.78, 7.29, -0.79], "O9": [0.63, 6.07, 4.46], "O15": [3.83, 6.04, 3.86], "O17": [1.46, 1.13, 2.56], "O24": [2.43, 9.27, 2.54], "O25": [9.12, 7.51, 5.74], "O28": [3.63, 3.05, 5.93], "O36": [2.5, 6.61, 1.57], "O55": [-0.02, 8.16, 3.03], "O59": [9.42, 0.42, 3.74], "O61": [6.48, 3.5, 5.93], "O62": [6.12, 6.07, 5.01], "O63": [8.56, 4.96, 7.21], "Sc79": [9.32, 6.95, 3.92], "Sc84": [4.06, 7.53, 0.48], "Sc87": [5.77, 7.04, 3.33], "Sc91": [8.98, 1.24, 1.93], "Sc96": [4.6, 4.68, 5.21], "Sc104": [0.28, 10.09, 3.2], "Si105": [7.8, 3.55, 4.93]}}, {"charge": "0", "unpaired_electrons": 1, "carriers": "some trapped elsewhere in the film", "formation_energy_in_r2scan_ev": 3.99, "bonds_of_the_added_Si": "O at 1.63, O at 1.64, O at 1.65, O at 1.68 Å", "atoms_with_most_spin": [{"atom": "Sc80", "spin": 0.39, "from_the_added_atom_angstrom": 6.1, "bonds": "O at 2.03, O at 2.05, O at 2.06, O at 2.28, O at 2.35 Å"}, {"atom": "Sc98", "spin": 0.3, "from_the_added_atom_angstrom": 6.2, "bonds": "O at 2.13, O at 2.15, O at 2.19, O at 2.19, O at 2.21, O at 2.30 Å"}], "other_minima": [{"uncorrected_energy_over_this_in_hse06_ev": 0.29, "unpaired_electrons": 1}, {"uncorrected_energy_over_this_in_hse06_ev": 0.75, "unpaired_electrons": 1, "carriers": "on or beside the defect"}], "unpaired_electrons_tried_in_either_method": [1], "starts": {"HSE06": 3, "r²SCAN": 18}, "largest_force_ev_per_angstrom": 0.021, "relaxed_positions_of_atoms_that_moved_over_0.15_angstrom": {"O1": [7.35, 3.08, 3.46], "O3": [-0.67, 3.1, 2.95], "O5": [8.66, 4.91, 4.45], "O6": [10.77, 7.27, -0.78], "O9": [0.63, 6.06, 4.46], "O15": [3.8, 6.04, 3.86], "O17": [1.48, 1.15, 2.54], "O24": [2.39, 9.28, 2.54], "O25": [9.11, 7.51, 5.73], "O28": [3.62, 3.05, 5.93], "O36": [2.49, 6.61, 1.57], "O37": [7.53, 8.41, 3.78], "O38": [5.45, 8.73, 1.76], "O54": [5.0, 8.61, 4.52], "O55": [-0.02, 8.14, 3.04], "O59": [9.41, 0.41, 3.72], "O61": [6.47, 3.53, 5.96], "O62": [6.08, 6.11, 5.02], "O63": [8.55, 4.96, 7.21], "Sc74": [1.91, 7.36, 3.37], "Sc79": [9.26, 6.99, 3.89], "Sc80": [7.73, 8.72, 1.77], "Sc84": [4.06, 7.53, 0.5], "Sc86": [4.21, 9.94, 3.27], "Sc87": [5.76, 7.07, 3.28], "Sc91": [8.98, 1.23, 1.9], "Sc96": [4.58, 4.69, 5.2], "Sc104": [0.28, 10.08, 3.14], "Si105": [7.78, 3.57, 4.95]}}, {"charge": "−1", "unpaired_electrons": 0, "carriers": "on or beside the defect", "lowest_of_the_charges_tried_at_fermi_levels": "above 4.83 eV", "formation_energy_in_r2scan_ev": 8.14, "correction_included_in_hse06_ev": 0.18, "bonds_of_the_added_Si": "O at 1.71, O at 1.71, O at 1.77, Sc at 3.15 Å", "other_minima": [{"uncorrected_energy_over_this_in_hse06_ev": 0.11, "unpaired_electrons": 2, "carriers": "some trapped elsewhere in the film"}], "unpaired_electrons_tried_in_either_method": [0, 2], "starts": {"HSE06": 2, "r²SCAN": 32}, "largest_force_ev_per_angstrom": 0.014, "relaxed_positions_of_atoms_that_moved_over_0.15_angstrom": {"O1": [7.65, 2.87, 3.18], "O4": [5.98, 6.0, 7.85], "O5": [8.92, 4.86, 4.2], "O6": [10.8, 7.29, -0.81], "O15": [3.83, 6.1, 3.84], "O16": [8.95, 2.73, 5.57], "O23": [5.41, 4.05, 9.8], "O24": [2.48, 9.24, 2.51], "O25": [9.13, 7.45, 5.73], "O36": [2.5, 6.62, 1.55], "O54": [5.0, 8.63, 4.5], "O55": [0.01, 8.16, 3.03], "O59": [9.39, 0.41, 3.75], "O61": [5.61, 3.29, 6.88], "O62": [6.01, 6.19, 5.14], "O63": [8.47, 4.94, 7.21], "Sc83": [4.84, 1.56, 6.13], "Sc84": [4.06, 7.54, 0.51], "Sc86": [4.21, 10.01, 3.31], "Sc87": [5.71, 7.04, 3.37], "Sc96": [4.82, 4.5, 5.39], "Sc104": [0.25, 10.09, 3.2], "Si105": [7.77, 3.62, 4.71]}}]}